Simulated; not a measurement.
{"formula": "TlBr2Cl", "space_group": "Pnna", "property": "refractive index and optical absorption", "method": {"name": "r²SCAN+rVV10 by independent particles, moved to HSE06's gap, without excitons, local fields, phonons or spin–orbit coupling", "program": "dft", "known_error": "In our tests on 54 crystals with direct gaps over 1.2 eV, it missed the refractive index measured below the gap by 3% on average, while Abbe numbers were about a quarter too high, and absorption near the edge was often only half the measured."}, "notes": ["If p, d or f levels of Tl form a band edge, spin–orbit coupling mixes them, which can brighten a weak or forbidden transition, though not one that parity forbids, and can shrink the spread between polarisations.", "The onsets share the error of HSE06's gap. In our tests on 150 semiconductors to which it gave 1 to 4 eV, HSE06 missed the measured gap by 0.3 eV on average, and was up to about 1 eV too narrow in ionic ones.", "The remaining notes are on the crystal's structure and ground state.", "The gap of a halide in r²SCAN+rVV10 is typically 25 to 35% too narrow, by our tests."], "caution": "Some of these results are doubtful; see the notes after them.", "structure": {"cell": {"a": 6.679, "b": 6.23, "c": 11.472}, "sites": [["Tl", "4c", 0.25, 0, 0.0956], ["Br", "8e", 0.0753, 0.2498, 0.9142], ["Cl", "4d", 0.0712, 0.25, 0.25]], "relaxed_in": "r²SCAN+rVV10", "starting_structure": "a calculated one from the Alexandria database"}, "values": {"refractive_index_at_long_wavelengths": 2.22, "electronic_permittivity": 4.92, "refractive_index_at_589_nm": 2.43, "refractive_index_at_589_nm_by_polarisation": {"along a": 2.47, "along b": 2.43, "along c": 2.39}, "birefringence_at_long_wavelengths": 0.092, "birefringence_at_589_nm": 0.077, "abbe_number": null, "onset_of_direct_absorption_at_1_per_μm_eV": 2.42, "onset_above_band_gap_eV": 0.22, "onset_of_direct_absorption_at_10_per_μm_eV": 2.88, "direct_absorption_at_589_nm_per_μm": 0, "efficiency_of_an_ideal_solar_cell_0.5_μm_thick_by_direct_absorption_percent": 13.6}, "ground_state": {"method": "r²SCAN+rVV10", "program": "dft", "energy_above_hull_meV_per_atom": 11, "magnetic_order": "none"}, "notes_on_the_results": {"notes": ["Every transition is moved up by 0.70 eV, which makes the least direct gap 2.27 eV, as in HSE06. The band gap in HSE06 is 2.20 eV, and without phonons nothing is absorbed between the two.", "The transition across r²SCAN+rVV10's least direct gap, at Γ, is weak: its Kane energy 2|p|²/m is 0.41 eV, as a mean over polarisations (0.00 along a, 1.2 along b and 0.00 along c). That is summed over the 2 transitions within about 0.03 eV of the lowest. The first transition at that point whose mean Kane energy is 1 eV or more lies 0.19 eV higher.", "Some polarisation reaches 1 per μm at 2.32 eV, and at 2.46 eV all of them do, a spread of 0.14 eV. By axis, it is first reached at 2.46 eV along a, 2.32 eV along b and 2.44 eV along c.", "Up to 9 eV, the mean ε₂, smoothed by 0.1 eV, has peaks of 4.7 at 3.8 eV, 4.8 at 5.0 eV and 7.5 at 7.9 eV.", "The mean index rises by 0.2817 from 656 to 486 nm, for an Abbe number of 5.1, which doesn't count, since the crystal absorbs at or near those wavelengths.", "Sunlight (AM1.5G) offers 10.5 mA/cm² above the band gap of 2.20 eV, of which a film 500 nm thick on a mirror, with no reflection at its front, absorbs 7.8 by direct transitions. With only the radiative loss of a perfect absorber with that gap, a film's efficiency would be 13.6%.", "Spin–orbit coupling, which is left out, narrows the least direct gap by 0.06 eV, and may move the onsets by as much."]}, "run_times": {"this_property": ["HSE06 single point with band energies (16 atoms, 24 k-points, bands at 7 k-points): 48 s on 16 vCPUs (Intel Xeon).", "r²SCAN+rVV10 single point with independent-particle optics (16 atoms, 36 k-points, 18-point k-mesh for the optics, 152 bands, k·p interpolation between the k-points): 78 s on 4 vCPUs (Intel Xeon).", "r²SCAN+rVV10 single point with independent-particle optics (16 atoms, 36 k-points, 1 k-point for the optics, 31 empty bands): 38 s on 4 vCPUs (Intel Xeon).", "Together these used 21 vCPU-minutes."]}}